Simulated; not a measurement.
{"formula": "SrCa2F", "space_group": "Fd-3m", "property": "electric field gradients and quadrupole couplings", "method": {"name": "r²SCAN+rVV10", "program": "dft", "known_error": "In our tests on 74 crystals, 83 quadrupole couplings of various elements lay typically 10% from the measured ones, and within 25% four times in five, though small ones can be far off."}, "notes": ["The gradients are for atoms at rest. Vzz is the tensor's principal value of largest size. A coupling is the size of eQVzz/h, for the isotope's tabulated quadrupole moment Q (Stone, IAEA, INDC(NDS)-0833, 2021)."], "structure": {"origin_choice": 2, "cell": {"a": 10.522}, "sites": [["Sr", "8a", 0.125, 0.125, 0.125], ["Ca", "16d", 0.5, 0.5, 0.5], ["F", "8b", 0.375, 0.375, 0.375]], "relaxed_in": "r²SCAN+rVV10", "starting_structure": "a calculated one from the Alexandria database"}, "values": {"sites": {"Sr": {"Vzz_1e21_V_per_m2": 0.0}, "Ca": {"Vzz_1e21_V_per_m2": -4.3, "asymmetry": 0.0, "Vzz_axis": "along ⟨111⟩ (towards a neighbouring F)", "isotope": "43Ca", "quadrupole_coupling_size_MHz": 4.24, "highest_NQR_line_MHz": 0.909}, "F": {"Vzz_1e21_V_per_m2": 0.0}}}, "ground_state": {"method": "r²SCAN+rVV10", "program": "dft", "energy_above_hull_meV_per_atom": 85, "magnetic_order": "none"}, "notes_on_the_results": {"notes": ["Among the atoms of Ca, Vzz lies along 4 different directions."]}, "run_times": {"this_property": ["r²SCAN+rVV10 single point with electric field gradients (8 atoms, 11×11×11 k-mesh): 4 s on 16 vCPUs (AMD EPYC).", "r²SCAN+rVV10 single point with electric field gradients (8 atoms, 9×9×9 k-mesh): 20 s on 4 vCPUs (Intel Xeon).", "Together these used 2.4 vCPU-minutes."]}}